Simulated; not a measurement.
{"formula": "BaTm2CuO5", "space_group": "Pnma", "property": "formation and cohesive energy", "units": {"formation energy": "eV per atom"}, "notes": ["These energies are for 0 K, without zero-point motion, and without spin–orbit coupling unless their method names it.", "The starting structure is a calculated one from the Materials Project, with 36 atoms in the primitive cell.", "Our PAW files hold the 4f electrons of Tm in the core, as those of a trivalent ion, so its 4f moments and levels are left out unless a method treats that shell by name.", "The ground states with a U are in r²SCAN+U (U = 3 eV on Cu).", "Each ground state has the lowest of a few collinear magnetic orders, which needn't be the real crystal's.", "A method without structure_from relaxed the crystal itself. Its time sums all of its runs on this crystal, with any search of magnetic orders. A method with structure_from starts from that ground state, whose runs its time leaves out, and so does one with relaxed_again_from, which then relaxes the crystal by its own method. Runs on elements and free atoms, which many crystals share, are mostly left out too. Machines differ, so like runs' times can differ severalfold. K-points are counted before symmetry."], "calculated": {"the local density approximation": [{"method": "LDA", "program": "dft", "notes": ["Its PAW files were made for PBE, and in tests two programs' LDA formation energies typically differed by 0.01 eV per atom, and by 0.02 in oxides."], "values": {"formation energy": -3.118}, "magnetic_order": "antiferromagnetic", "vCPU_hours": 12, "longest_run": "LDA single point with band energies (72 atoms, 54 k-points, bands at 70 k-points, spin-polarised): 20 min on 16 vCPUs (Intel Xeon)"}], "GGAs": [{"method": "BLYP", "program": "dft", "values": {"formation energy": -2.836}, "magnetic_order": "antiferromagnetic", "vCPU_hours": 8.3, "longest_run": "BLYP single point with band energies (72 atoms, 48 k-points, bands at 45 k-points, spin-polarised): 9.1 min on 16 vCPUs (Intel Xeon)"}, {"method": "PBE", "program": "dft", "values": {"formation energy": -2.729}, "magnetic_order": "antiferromagnetic", "vCPU_hours": 8.2, "longest_run": "PBE relaxation (36 atoms, 48 k-points, spin-polarised, 10 steps): 8.3 min on 16 vCPUs (Intel Xeon)"}, {"method": "PBEsol", "program": "dft", "values": {"formation energy": -2.846}, "magnetic_order": "antiferromagnetic", "vCPU_hours": 8.3, "longest_run": "PBEsol relaxation (36 atoms, 80 k-points, spin-polarised, 9 steps): 5.5 min on 16 vCPUs (Intel Xeon)"}, {"method": "revPBE", "program": "dft", "values": {"formation energy": -2.567}, "magnetic_order": "antiferromagnetic", "vCPU_hours": 8.4, "longest_run": "revPBE single point with band energies (72 atoms, 48 k-points, bands at 45 k-points, spin-polarised): 6.5 min on 16 vCPUs (AMD EPYC)"}, {"method": "RPBE", "program": "dft", "values": {"formation energy": -2.547}, "magnetic_order": "antiferromagnetic", "vCPU_hours": 6.9, "longest_run": "RPBE single point with band energies (72 atoms, 48 k-points, bands at 48 k-points, spin-polarised): 4.8 min on 16 vCPUs (AMD EPYC)"}], "GGAs with dispersion forces": [{"method": "PBE+D3", "program": "dft", "values": {"formation energy": -2.819}, "magnetic_order": "antiferromagnetic", "vCPU_hours": 8.7, "longest_run": "PBE+D3 single point with band energies (72 atoms, 48 k-points, bands at 29 k-points, spin-polarised): 8.8 min on 16 vCPUs (Intel Xeon)"}, {"method": "revPBE+D3", "program": "dft", "values": {"formation energy": -2.733}, "magnetic_order": "antiferromagnetic", "vCPU_hours": 8.3, "longest_run": "revPBE+D3 single point with band energies (72 atoms, 48 k-points, bands at 47 k-points, spin-polarised): 12 min on 16 vCPUs (Intel Xeon)"}], "meta-GGAs": [{"method": "r²SCAN", "program": "dft", "values": {}, "magnetic_order": "antiferromagnetic", "vCPU_hours": 7.1, "longest_run": "r²SCAN single point with band energies (72 atoms, 48 k-points, bands at 33 k-points, spin-polarised): 8.9 min on 16 vCPUs (Intel Xeon)"}, {"method": "r²SCAN+D3", "program": "dft", "values": {"formation energy": -3.109}, "magnetic_order": "antiferromagnetic", "vCPU_hours": 5.0, "longest_run": "r²SCAN+D3 single point with band energies (72 atoms, 48 k-points, bands at 55 k-points, spin-polarised): 2.7 min on 16 vCPUs (AMD EPYC)"}, {"method": "r²SCAN+D4", "program": "dft", "values": {"formation energy": -3.109}, "magnetic_order": "antiferromagnetic", "vCPU_hours": 5.0, "longest_run": "r²SCAN+D4 single point with band energies (72 atoms, 48 k-points, bands at 55 k-points, spin-polarised): 2.3 min on 16 vCPUs (AMD EPYC)"}, {"method": "r²SCAN+rVV10", "program": "dft", "values": {}, "magnetic_order": "antiferromagnetic", "vCPU_hours": 5.4, "longest_run": "r²SCAN+rVV10 single point with band energies (72 atoms, 48 k-points, bands at 55 k-points, spin-polarised): 2.6 min on 16 vCPUs (AMD EPYC)"}], "functionals with a Hubbard U": [{"method": "r²SCAN+U", "program": "dft", "is_fitted_to_such_measurements": true, "notes": ["The reference energies of O₂, F₂, Cl₂ and each metal with a U, and most values of U, were fitted to measured formation enthalpies, which may have included this crystal's."], "values": {}, "magnetic_order": "antiferromagnetic", "vCPU_hours": 5.7, "longest_run": "r²SCAN+U single point with band energies (72 atoms, 48 k-points, bands at 46 k-points, spin-polarised): 3.8 min on 16 vCPUs (Intel Xeon)"}], "hybrid functionals": [{"method": "B3LYP", "program": "dft", "values": {"formation energy": -3.011}, "magnetic_order": "antiferromagnetic", "vCPU_hours": 84, "longest_run": "B3LYP relaxation (72 atoms, 3 k-points, spin-polarised, 8 steps): 78 min on 32 vCPUs (Intel Xeon)"}, {"method": "HSE06", "program": "dft", "values": {"formation energy": -2.877}, "magnetic_order": "antiferromagnetic", "vCPU_hours": 53, "longest_run": "HSE06 relaxation (72 atoms, 3 k-points, spin-polarised, 6 steps): 33 min on 32 vCPUs (AMD EPYC)"}, {"method": "HSE06+D3", "program": "dft", "values": {}, "magnetic_order": "antiferromagnetic", "vCPU_hours": 52, "longest_run": "HSE06+D3 relaxation (72 atoms, 3 k-points, spin-polarised, 7 steps): 28 min on 32 vCPUs (AMD EPYC)"}, {"method": "HSEsol", "program": "dft", "values": {"formation energy": -2.989}, "magnetic_order": "antiferromagnetic", "vCPU_hours": 82, "longest_run": "HSEsol relaxation (72 atoms, 3 k-points, spin-polarised, 7 steps): 71 min on 32 vCPUs (Intel Xeon)"}, {"method": "PBE0", "program": "dft", "values": {}, "magnetic_order": "antiferromagnetic", "vCPU_hours": 55, "longest_run": "PBE0 relaxation (72 atoms, 3 k-points, spin-polarised, 7 steps): 50 min on 32 vCPUs (Intel Xeon)"}, {"method": "r²SCAN0", "program": "dft", "values": {"formation energy": -3.131}, "magnetic_order": "antiferromagnetic", "vCPU_hours": 55, "longest_run": "r²SCAN0 relaxation (72 atoms, 3 k-points, spin-polarised, 7 steps): 50 min on 32 vCPUs (Intel Xeon)"}, {"method": "r²SCANh", "program": "dft", "values": {"formation energy": -3.089}, "magnetic_order": "antiferromagnetic", "vCPU_hours": 42, "longest_run": "r²SCANh relaxation (72 atoms, 3 k-points, spin-polarised, 5 steps): 21 min on 32 vCPUs (AMD EPYC)"}]}}